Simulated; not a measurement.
{"fragment": "Mo(NH2)Cl3", "formula": "MoH2NCl3", "face": "β-Mo₂N(001)", "about": "Part of a network of reactions for the thermal atomic layer deposition of Mo2N on itself. The slab was cut from the crystal at rev-vdW-DF2's lattice (a = 4.244, c = 7.987 Å), and is 10.3 Å thick, with its lowest 67% of atoms held and Mo and N outermost. In rev-vdW-DF2 it had the lowest surface energy of 12 endings with the film's own formula, of 8 low-index faces that aren't polar, each in its smallest cell. In rev-vdW-DF2's tests of this slab with Cl, CO and an adatom, a finer k-mesh than the energies' moved an energy of adsorption by up to 0.03 eV (1.3%), a wider cell (where the site was the same) by 0.01 eV (0.4%), and more held layers by 0.01 eV (0.6%), where the percentages are of those energies' mean size. In rev-vdW-DF2 3.5% of the bulk crystal's phonon modes are imaginary, down to 125i cm⁻¹, so it may distort, though this slab didn't. By that functional's static energies this ending would take up more N wherever the film is stable, so a lone fragment here binds to a face that would probably be partly covered. Vibrations are taken on a rigid slab, so by the reduced mass the stretch of a bond to one of its N, other than H's, can be a quarter or more too low. The film is taken to be this form of the crystal, though it may grow in another, or be amorphous.", "method": "Plane-wave PAW DFT. rev-vdW-DF2 made the structures and vibrations, from starts that learned potentials proposed, and r²SCAN+rVV10, optB88-vdW and RPBE are single points on those structures. optB88-vdW is close kin to rev-vdW-DF2, so their agreement shows little, and RPBE has no dispersion, so it binds large fragments too weakly. A star marks what is adsorbed. Each fragment is alone in its cell on a clean face, where a film that grows is crowded and rough. Energies are electronic, with no zero-point energy unless they say so. The slab is Mo72N36, with its lowest 72 atoms held, in a cell of 1.08 nm² by 25 Å, with a dipole correction. Its k-mesh is 2×2 shifted for structures and 3×3 shifted for energies, which are extrapolated from a Gaussian smearing of 0.2 eV. Each energy had a search for lower electronic states. rev-vdW-DF2's also tested for a magnet, and the other methods have spin only where it found one. Free molecules and solids were relaxed in rev-vdW-DF2 too, in cells and meshes of their own, and each method has one cutoff for them and the slab. Atoms count as bonded within 1.22 times the sum of their covalent radii plus 0.1 Å, and hollows of different stacking aren't told apart. Wavenumbers are with the slab held still, so by the reduced mass the stretch of a bond to one of its atoms is too low, by up to about half where that atom is much the lighter.", "search": "The learned potential PET-MAD relaxed 112 starts, which were made by docking it at random sites. It then tried 96 changes to the lowest. Another learned potential relaxed 144 more starts. DFT relaxed 2 of the proposed structures.", "known_errors": ["Against 9 binding energies of H, O and small molecules on Ru, Rh and Ir, derived from measurements, the mean absolute error was 0.33 eV (29% of the mean size) in rev-vdW-DF2, 0.49 (43%) in r²SCAN+rVV10, 0.33 (29%) in optB88-vdW and 0.29 (25%) in RPBE. In rev-vdW-DF2, all of them were too strong. RPBE's error is mostly that of NH₃ and two alkanes, which it binds too weakly or not at all. In rev-vdW-DF2, 7 differences between them of over 0.2 eV (0.61 on average) were 25% off, and 100% had the right sign. So rev-vdW-DF2 missed our pass mark (0.2 eV and 25%, with differences under 50% off and 85% right in sign). Trends between faces are barely tested. No measured case had a halogen, a precursor or a large ligand, or was on Mo or a compound.", "In all 26 whole reactions that were checked against tabulated enthalpies (of metal halides, carbonyls and RuO₄), all four methods put the way from the gaseous precursor to the film too far uphill, by a mean 1.6 to 1.9 eV a molecule (47% to 57% of the mean size). Their spread doesn't show this error, and how it's shared among the steps is unknown.", "A random 75 early fragments were searched again, about three times as hard and from another seed. In rev-vdW-DF2 that found a state over 0.1 eV lower (3% of a mean formation energy) in 6 of them, by at most 0.8 eV. The larger ones among them had had about 50 to 65 starts on PET-MAD, where later ones have 112."], "first_starts_that_became_something_else_on_PET-MAD": {"Mo(NH2)Cl2* + Cl*": 17, "Mo(NH2)Cl* + 2 Cl*": 1}, "formation_energy_eV": {"reaction": "Mo(solid) + 3 HCl(g) + NH3(g) → Mo(NH2)Cl3* + 2 H2(g)", "rev-vdW-DF2": -5.96, "r²SCAN+rVV10": -6.69, "optB88-vdW": -6.22, "RPBE": -4.02, "range": "2.67 eV, 47% of their mean size (0.73 eV without RPBE)", "signs": "agree"}, "in_rev-vdW-DF2": {"bonded": "Mo to 4 Mo; Cl to 1 Mo (×3); N to 1 Mo", "bonds_to_the_slab_Å": {"Mo1–Mo(s)": [2.84, 2.85, 2.89, 2.9], "Cl2–Mo(s)": [2.49], "Cl3–Mo(s)": [2.49], "Cl4–Mo(s)": [2.49], "N5–Mo(s)": [2.15]}, "own_bonds_Å": {"Mo1–Cl2": 2.42, "Mo1–Cl3": 2.43, "Mo1–Cl4": 2.42, "Mo1–N5": 2.08, "N5–H6": 1.03, "N5–H7": 1.03}, "bader_charge_e": -1.12, "bader_charges_e": {"Mo1": 1.04, "Cl2": -0.58, "Cl3": -0.57, "Cl4": -0.58, "N5": -1.15, "H6": 0.36, "H7": 0.36}, "work_function_eV": {"clean": 4.15, "with_it": 4.16}, "d_band_centre_of_the_bonded_atoms_when_clean_eV": -0.3, "moment_of_the_cell_μB": 0.9, "largest_move_of_a_slab_atom_Å": 0.12, "wavenumbers_cm-1": "73 78 91 144 145 170 188 200 202 220 268 292 309 397 526 650 756 760 1488 3315 3397", "poses_and_their_eV_above_it_on_the_structures_mesh": [["Mo to 4 Mo; Cl to 1 Mo (×3); N to 1 Mo", 0.0], ["Mo to 4 Mo; Cl to 1 Mo (×3); N to 1 Mo", 0.02]], "structure_Å": "Mo1 0.00 0.00 1.75; Cl2 1.63 -1.72 2.26; Cl3 1.70 1.68 2.21; Cl4 -1.71 1.64 2.26; N5 -1.48 -1.46 1.91; H6 -1.20 -2.35 2.33; H7 -2.37 -1.16 2.32; Mo(s) 1.48 1.47 -0.26; Mo(s) -1.49 -1.48 -0.23; Mo(s) -1.47 1.44 -0.21; Mo(s) 1.42 -1.48 -0.21"}, "doubts": ["Some of these results are doubtful; see the notes after them."], "notes_on_the_results": {"doubts": ["It has a moment in r²SCAN+rVV10 that differs from rev-vdW-DF2's by over 2 μB, so that energy may include the slab's own magnetism."]}, "run_times": ["a search for a fragment's poses with the learned potential PET-MAD (115 atoms): 879 s on 16 vCPUs (Intel Xeon).", "relaxations with a learned potential, and not DFT (115 atoms): 15 s on one shared H100.", "rev-vdW-DF2 relaxation of a slab, 3 runs (108 to 115 atoms): 56 to 300 s each on 16 vCPUs (AMD EPYC).", "rev-vdW-DF2 single point on a slab, with a search for lower electronic states, 2 runs (108 atoms): 35 to 473 s each on 16 vCPUs (AMD EPYC, Intel Xeon).", "r²SCAN+rVV10 single point on a slab, with a search for lower electronic states (108 atoms): 332 s on 16 vCPUs (Intel Xeon).", "optB88-vdW single point on a slab, with a search for lower electronic states (108 atoms): 247 s on 16 vCPUs (Intel Xeon).", "RPBE single point on a slab, with a search for lower electronic states (108 atoms): 180 s on 16 vCPUs (Intel Xeon).", "rev-vdW-DF2 single point on a slab, with a search for lower electronic states (115 atoms): 850 s on 32 vCPUs (Intel Xeon).", "rev-vdW-DF2 force constants of an adsorbate by finite differences in the DFT code, 2 runs (115 atoms): 481 to 1,138 s each on 16 vCPUs (AMD EPYC).", "r²SCAN+rVV10 single point on a slab, with a search for lower electronic states (115 atoms): 1,504 s on 32 vCPUs (Intel Xeon).", "optB88-vdW single point on a slab, with a search for lower electronic states (115 atoms): 369 s on 32 vCPUs (Intel Xeon).", "RPBE single point on a slab, with a search for lower electronic states (115 atoms): 713 s on 32 vCPUs (Intel Xeon)."]}